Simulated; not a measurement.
{"formula": "C20H24N2O6", "space_group": "P-1", "property": "spin–orbit splittings at the band edges", "method": {"name": "r²SCAN with spin–orbit coupling", "program": "dft", "known_error": "In our tests on 11 semiconductors with no atom heavier than tellurium, r²SCAN's split-off energies were typically 5% under the measured ones (in Carrier and Wei, arXiv:cond-mat/0403409), while its gaps are usually too narrow, and its spin splittings have had only one test against measurement (Sakano et al., arXiv:1205.3005)."}, "notes": ["The bands, and so the gap, were made self-consistent with spin–orbit coupling, with no atom moved.", "The crystal has an inversion, which with time reversal keeps every level twofold, so no band's spins are split.", "Coordinates of k are in the reciprocal axes of the conventional cell.", "The remaining notes are on the crystal's structure and ground state.", "In a crystal of molecules, the gap in r²SCAN+rVV10 was typically 35 to 45% narrower than by G₀W₀ in our tests."], "values": {"r²SCAN_gap_without_the_coupling_eV": 2.92, "r²SCAN_gap_with_the_coupling_eV": 2.92, "valence_top_at": "zone-boundary point k = (0.5, 0, 0)", "conduction_bottom_at": "zone-boundary point k = (0.5, 0.5, 0.5)", "valence_spin_splitting_meV": 0, "valence_spin_splitting_coefficient_α_eV_Å": 0, "conduction_spin_splitting_meV": 0, "conduction_spin_splitting_coefficient_α_eV_Å": 0}, "structure": {"cell": {"a": 7.36, "b": 7.685, "c": 8.922, "alpha": 89.43, "beta": 74.75, "gamma": 65.93}, "sites": [["C", "2i", 0.0105, 0.2711, 0.0624], ["C", "2i", 0.1484, 0.8054, 0.6877], ["C", "2i", 0.2419, 0.471, 0.7277], ["C", "2i", 0.268, 0.4144, 0.3148], ["C", "2i", 0.3054, 0.0904, 0.4009], ["C", "2i", 0.3223, 0.5252, 0.2038], ["C", "2i", 0.3638, 0.2146, 0.2873], ["C", "2i", 0.4311, 0.7609, 0.9657], ["C", "2i", 0.4725, 0.4406, 0.0599], ["C", "2i", 0.4836, 0.8711, 0.8533], ["H", "2i", 0.0565, 0.1204, 0.0287], ["H", "2i", 0.0689, 0.6432, 0.0182], ["H", "2i", 0.1101, 0.0966, 0.5968], ["H", "2i", 0.1482, 0.296, 0.0567], ["H", "2i", 0.1354, 0.4079, 0.7202], ["H", "2i", 0.1491, 0.4847, 0.4229], ["H", "2i", 0.2604, 0.7481, 0.5719], ["H", "2i", 0.2458, 0.6796, 0.231], ["H", "2i", 0.3296, 0.3972, 0.8079], ["H", "2i", 0.3509, 0.4487, 0.6128], ["H", "2i", 0.3138, 0.8337, 0.0743], ["H", "2i", 0.4088, 1.0261, 0.8734], ["O", "2i", 0.0504, 0.9817, 0.7255], ["O", "2i", 0.1392, 0.1873, 0.5187], ["O", "2i", 0.4005, 0.9161, 0.3845], ["N", "2i", 0.1292, 0.6743, 0.7805]], "relaxed_in": "r²SCAN+rVV10", "starting_structure": "a measured one from the Crystallography Open Database"}, "ground_state": {"method": "r²SCAN+rVV10", "program": "dft", "energy_above_hull_meV_per_atom": 149, "magnetic_order": "none"}, "notes_on_the_results": {"notes": ["Without the coupling, neither edge is a threefold level that lies clear of the other bands, so no split-off energy is given.", "The remaining notes are on the crystal's structure and ground state.", "Its volume ends 6% smaller than in the measured structure from which it began. The calculation leaves out thermal and zero-point expansion."]}, "run_times": {"this_property": ["r²SCAN single point, 2 runs (52 atoms): 4 s (3×3×3 k-mesh) and 23 s (100 k-points) on 16 vCPUs.", "r²SCAN single point with band energies, 3 runs (52 atoms, 3×3×3 k-mesh): from 7 s to 16 s (both of those: bands at 45 k-points) on 16 vCPUs, summing to 32 s.", "r²SCAN+SOC single point with band energies (52 atoms, 3×3×3 k-mesh, with a search for the band edges over many further k-points): 20 s on 16 vCPUs (Intel Xeon).", "Together these used 21 vCPU-minutes."]}}